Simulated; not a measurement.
{"title": "Next cycle's ligand exchange, on α-cristobalite SiO₂(101) with 4.9 single silanols per nm²: first YCp₃ binds at O–H and loses Cp as CpH; then H₂O replaces the grafted group's Cp with OH, releasing CpH (twice); and in this step TiCl₄ binds at the grafted group's O–H and loses Cl as HCl", "sort": "next cycle's ligand exchange", "process": "Steps of this sort occur in a precursor's half-cycle of atomic layer deposition. These molecules and this surface are one of many combinations that were calculated for comparison, and need not be a working process.", "equation": "Y–O–H* + TiCl₄ → Y–O–TiCl₃* + HCl", "notation": "A star marks what is bound to the surface. The atoms before a grafted atom count the surface's hydrogens that its ligands have taken, and it may be bonded to more. Cp is cyclopentadienyl.", "surface": "α-cristobalite SiO₂(101) with 4.9 single silanols per nm², carrying the product of O–H* + YCp₃ → O–Y(C₅H₅)₂* + CpH, and then of O–Y(C₅H₅)₂* + H₂O → O–Y(C₅H₅)(OH)* + CpH, and then of O–Y(C₅H₅)(OH)* + H₂O → O–Y(OH)₂* + CpH. Its Y atom is bonded to three O and one OH of the face's own", "molecules": ["YCp₃, tris(cyclopentadienyl)yttrium", "H₂O, water", "TiCl₄, titanium tetrachloride", "HCl, hydrogen chloride"], "series": [{"series": "on α-cristobalite SiO₂(101) with 4.9 single silanols per nm²: first YCp₃ binds at O–H and loses Cp as CpH; then H₂O replaces the grafted group's Cp with OH, releasing CpH (twice); and in this step MCl₄ binds at the grafted group's O–H and loses Cl as HCl", "what_changes": "the central atom M", "here": "Ti"}, {"series": "on α-cristobalite SiO₂(101) with 4.9 single silanols per nm²: first YCp₃ binds at O–H and loses Cp as CpH; then H₂O replaces the grafted group's Cp with OH, releasing CpH (twice); and in this step TiL₄ binds at the grafted group's O–H and loses L as HL", "what_changes": "the ligand L", "here": "Cl"}, {"series": "on α-cristobalite SiO₂(101) with 4.9 single silanols per nm², at a grafted M–OH: TiCl₄ binds at O–H and loses Cl as HCl", "what_changes": "the hydroxide or amide that is grafted beneath", "here": "Y(OH)₂"}], "method": {"slab": "The slab was cut from the bulk crystal, with two sheets of tetrahedra. Its lowest layers are held at the bulk's places, and their cut bonds are capped with H. Its top was annealed with the learned potential PET-MAD-S 1.6, and r²SCAN+rVV10 then chose among several forms. The cell has r²SCAN+rVV10's own lattice constants. For this record DFT relaxed all but the 40 held atoms of the slab's 116 (YSi₃₂H₁₇O₆₆), in a periodic cell of 12.86 by 12.86 Å at 99° (1.63 nm²) that is 27.5 Å high. Any DFT that went into making the slab beforehand, as for its lattice constants, was done in our DFT code, another plane-wave PAW code.", "dft": "Plane-wave PAW DFT in VASP 6.6.1, with a cutoff of 500 eV, the Γ point alone, Gaussian smearing of 0.01 eV and a dipole correction. Each gas is one molecule in a box, at the same cutoff. The PAW datasets are VASP's Cl_h, H_GW, O_GW_new, Si, Ti_sv_GW and Y_sv, whose projectors are applied in real space on slabs. Structures were converged on r²SCAN+rVV10's own forces, to 0.03 eV/Å unless a doubt says otherwise, by our optimiser, in which a learned potential only chooses the next point. Each energy is then a single point from a fresh start, with its total moment held at a whole number. Where a closed shell on a slab had orbitals that polarise easily, or a narrow gap, a start with opposed moments was tried too, and a triplet if that won, if the gap was narrow or, in r²SCAN+rVV10, if one atom had filled and empty levels close together. A molecule with a small gap was tried at other total moments. Other methods began from r²SCAN+rVV10's moments, and on a slab kept an open shell's total. The lowest state is given, and that search can miss a lower one. The values in HSE06-D3(BJ), rev-vdW-DF2 and RPBE are such single points on r²SCAN+rVV10's structures, and not those methods' own minima or saddles. RPBE has no dispersion term, so can put a state that dispersion binds, as it does a large adsorbed molecule, far too high. Short launches in RPBE start each run, seed its spins, and print the charges of r²SCAN+rVV10's orbitals, which they then hold still. Their energies and forces, of which VASP can warn, aren't used.", "search": "Paths were searched with the potential PET-MAD (PET-MAD-S 1.6, learned from r²SCAN without spin), with D3(BJ) added. From 2 choices of reacting atoms it relaxed 316 poses with the bonds half made, tried to climb from 37 of them to saddles, and drove the bonds from 20 other starts, and found 53 paths, repeats included. A second learned potential made 186 further searches for saddles and relaxed 200 poses of the adsorbed gas. 10 of the lowest paths were then tried in DFT. The record gives one that runs downhill from the gas if there is one, and otherwise the lowest, preferring those without side reactions. Each saddle has a negative curvature in DFT, and was followed down on both sides. A lower path, or another reaction altogether, may exist. Any barrier between the gas and the path's start wasn't searched for in DFT.", "zero_point_terms": "They are harmonic, from the vibrations of 8 atoms at and around the reacting bonds, with all the others held. Each is for r²SCAN+rVV10's own states, and needn't suit a method whose value is between others. DFT's are from central differences of 0.03 Å, which soften the turning of an X–H, so that a free H₂'s or HF's reads up to about 200i cm⁻¹. "}, "known_errors": ["This sort of step missed our check against measurements. Against 4 measured apparent activation energies, of silanes with silica's OH and of water with Al–CH₃, with zero-point terms added, r²SCAN+rVV10 was off by 0.27 eV on average (31% of their mean size), and too low in 2. On the same structures the error was 0.26 eV (30%) in HSE06-D3(BJ), 0.28 eV (33%) in rev-vdW-DF2, 0.48 eV (56%) in RPBE. Of 5 differences over 0.3 eV between those cases, r²SCAN+rVV10 had the right sign in 3, and was off by 0.45 eV (55%) on average. One reference was measured in supercritical CO₂, and one is our slope through two measured rates. No barrier of a metal precursor, or on a nitride, was checked. As a rough test of energies, one molecule's ligand exchanges in r²SCAN+rVV10 released this share of a whole cycle's measured heat, which includes the film's condensation: 72% for Al₂O₃. These checks, and any counts of repeated searches, are from calculations in our DFT code, another code. On our DFT code's structures for 81 cases, VASP's barriers and energies differed from that code's by a mean 0.016 eV in r²SCAN+rVV10 (1.4% of their mean size), by 0.009 eV or less in HSE06-D3(BJ) and RPBE (under 1%), and by 0.031 eV in rev-vdW-DF2 (3%). In the 38 quickest of 64 cases that were repeated whole, r²SCAN+rVV10's values differed by a median 0.013 eV (1%). But three of those searches ended with another path or site, and had values up to fourfold, or 1.5 eV, apart.", "In 97 random steps of this kind, searched with one potential, a second search with twice the tries found a path more than 0.1 eV lower, or one with no barrier, in 16, where barriers averaged 0.9 eV. Three slower ones hadn't ended, and neither search can find a mechanism that wasn't among its routes.", "In our DFT code, a finer k-mesh moved barriers and reaction energies by under 0.01 eV on average (under 1%), and by 0.17 eV at most.", "Energies are electronic ones, extrapolated to no smearing, with no zero-point, thermal or entropy terms and no spin–orbit coupling. They hold for this slab and coverage, and the slab's size wasn't varied for this case."], "doubts": ["Some of these results are doubtful; see the notes after them."], "reacting_bonds": {"site_and_mechanism": "at an OH bonded to one Y, with that group's own hydrogen", "bonds_to_form": ["H116–Cl118", "Ti117–O114"], "bonds_to_break": ["O114–H116"], "bonds_free_to_break_or_stay": ["Ti117–Cl118"]}, "outcome": "One saddle was found on the path. The path's largest rise is from the path's start to the products apart.", "values": [{"quantity": "barrier", "definition": "The energy of the saddle less that of the path's start.", "eV": {"r²SCAN+rVV10": 0.85, "HSE06-D3(BJ)": 0.87, "rev-vdW-DF2": 0.74, "RPBE": 0.54}, "agreement": "The slab's 3 methods with dispersion span 0.13 eV, or 15% of r²SCAN+rVV10's value.", "zero_point_term_to_add_eV": {"r²SCAN+rVV10": -0.12}}, {"quantity": "saddle's energy from the gas", "definition": "The energy of the saddle less that of the reactants apart. It's negative where the saddle lies below the gas's level.", "eV": {"r²SCAN+rVV10": -1.19, "HSE06-D3(BJ)": -1.21, "rev-vdW-DF2": -1.04, "RPBE": -0.26}, "agreement": "The slab's 3 methods with dispersion agree on the sign, and span 0.17 eV, or 14% of r²SCAN+rVV10's value. RPBE, without dispersion, has the same sign as r²SCAN+rVV10.", "zero_point_term_to_add_eV": {"r²SCAN+rVV10": -0.06}}, {"quantity": "reverse barrier", "definition": "The energy of the saddle less that of the path's end.", "eV": {"r²SCAN+rVV10": 0.24, "HSE06-D3(BJ)": 0.3, "rev-vdW-DF2": 0.26, "RPBE": 0.27}, "agreement": "The slab's 3 methods with dispersion span 0.06 eV, or 25% of r²SCAN+rVV10's value.", "zero_point_term_to_add_eV": {"r²SCAN+rVV10": -0.04}}, {"quantity": "largest rise", "definition": "Each method's own largest rise from one state to a later one, between the reactants and the products, among the states that it calculated. In r²SCAN+rVV10 it's from the path's start to the products apart.", "eV": {"r²SCAN+rVV10": 1.03, "HSE06-D3(BJ)": 0.96, "rev-vdW-DF2": 0.9, "RPBE": 0.54}, "agreement": "The slab's 3 methods with dispersion span 0.13 eV, or 13% of r²SCAN+rVV10's value.", "zero_point_term_to_add_eV": {"r²SCAN+rVV10": -0.13}}, {"quantity": "adsorption energy", "definition": "The energy of the path's start less that of the reactants apart. It's negative where the gas binds, before it reacts. Only places near the reacting sites were searched.", "eV": {"r²SCAN+rVV10": -2.04, "HSE06-D3(BJ)": -2.07, "rev-vdW-DF2": -1.78, "RPBE": -0.8}, "agreement": "The slab's 3 methods with dispersion agree on the sign, and span 0.29 eV, or 14% of r²SCAN+rVV10's value. RPBE, without dispersion, has the same sign as r²SCAN+rVV10.", "zero_point_term_to_add_eV": {"r²SCAN+rVV10": 0.06}}, {"quantity": "reaction energy", "definition": "The energy of the products apart less that of the reactants apart. It's negative where the step releases energy. The surface after was relaxed from this path's end, and may not be in its lowest form.", "eV": {"r²SCAN+rVV10": -1.01, "HSE06-D3(BJ)": -1.11, "rev-vdW-DF2": -0.88, "RPBE": -0.32}, "agreement": "The slab's 3 methods with dispersion agree on the sign, and span 0.23 eV, or 23% of r²SCAN+rVV10's value. RPBE, without dispersion, has the same sign as r²SCAN+rVV10.", "zero_point_term_to_add_eV": {"r²SCAN+rVV10": -0.07}}, {"quantity": "reaction energy to the lowest product found", "definition": "The same equation's energy, to the lowest product of a separate search over sites and conformers, which a learned potential proposed and DFT relaxed. No path to that product was calculated. This case's series take this value. Its route or site, before it relaxed: at an OH bonded to one Y, with that group's own hydrogen. In it O114 is bonded to Ti117 and Y110; Ti117 is bonded to O114, Cl119, Cl120 and Cl121.", "eV": {"r²SCAN+rVV10": -1.17, "HSE06-D3(BJ)": -1.23, "rev-vdW-DF2": -1.07, "RPBE": -0.7}, "agreement": "The slab's 3 methods with dispersion agree on the sign, and span 0.16 eV, or 14% of r²SCAN+rVV10's value. RPBE, without dispersion, has the same sign as r²SCAN+rVV10."}, {"quantity": "reaction energy before anything leaves", "definition": "The energy of the path's end less that of the reactants apart.", "eV": {"r²SCAN+rVV10": -1.43, "HSE06-D3(BJ)": -1.51, "rev-vdW-DF2": -1.3, "RPBE": -0.53}, "agreement": "The slab's 3 methods with dispersion agree on the sign, and span 0.21 eV, or 15% of r²SCAN+rVV10's value. RPBE, without dispersion, has the same sign as r²SCAN+rVV10.", "zero_point_term_to_add_eV": {"r²SCAN+rVV10": -0.03}}, {"quantity": "desorption energy of what leaves", "definition": "The energy of the products apart less that of the path's end. It includes the surface's relaxation afterwards, and no barrier to it was searched for.", "eV": {"r²SCAN+rVV10": 0.42, "HSE06-D3(BJ)": 0.4, "rev-vdW-DF2": 0.42, "RPBE": 0.21}, "agreement": "The slab's 3 methods with dispersion agree on the sign, and span 0.02 eV, or 5% of r²SCAN+rVV10's value. RPBE, without dispersion, has the same sign as r²SCAN+rVV10.", "zero_point_term_to_add_eV": {"r²SCAN+rVV10": -0.04}}], "rate_constants": {"about": "log₁₀ of rates in s⁻¹ over one saddle at one site, by harmonic transition-state theory. Each takes its method's energies, and r²SCAN+rVV10's quantum vibrations of the atoms that the zero-point terms cover, with those under 50 cm⁻¹ raised to that. The spread is that of the methods with dispersion. It isn't the whole error, since tunnelling, other paths, anharmonic motion and the other atoms' entropy are left out. None is given where a barrier is too low for the theory, or from a molecule that the method binds by under 3kT. They haven't been checked against measurements, and aren't rates of growth or etching.", "tables": [{"of": "From the path's start over the saddle. The molecule can desorb instead, so this doesn't rank gases by how readily they react. The products lie above this saddle, so the whole step can be far slower.", "rates": [{"celsius": 100, "log10_per_second": {"r²SCAN+rVV10": 3.0, "HSE06-D3(BJ)": 2.8, "rev-vdW-DF2": 4.5, "RPBE": 7.2}, "spread_in_decades": 1.7}, {"celsius": 200, "log10_per_second": {"r²SCAN+rVV10": 5.1, "HSE06-D3(BJ)": 4.9, "rev-vdW-DF2": 6.2, "RPBE": 8.4}, "spread_in_decades": 1.3}, {"celsius": 300, "log10_per_second": {"r²SCAN+rVV10": 6.4, "HSE06-D3(BJ)": 6.3, "rev-vdW-DF2": 7.4, "RPBE": 9.2}, "spread_in_decades": 1.1}, {"celsius": 400, "log10_per_second": {"r²SCAN+rVV10": 7.4, "HSE06-D3(BJ)": 7.3, "rev-vdW-DF2": 8.2, "RPBE": 9.8}, "spread_in_decades": 0.9}]}, {"of": "Backwards from the path's end over the saddle. The molecule can desorb instead, so this doesn't rank gases by how readily they react.", "rates": [{"celsius": 100, "log10_per_second": {"r²SCAN+rVV10": 9.5, "HSE06-D3(BJ)": 8.6, "rev-vdW-DF2": 9.2, "RPBE": 9.1}, "spread_in_decades": 0.9}, {"celsius": 200, "log10_per_second": {"r²SCAN+rVV10": 10.0, "HSE06-D3(BJ)": 9.4, "rev-vdW-DF2": 9.8, "RPBE": 9.8}, "spread_in_decades": 0.6}, {"celsius": 300, "log10_per_second": {"r²SCAN+rVV10": 10.4, "HSE06-D3(BJ)": 9.9, "rev-vdW-DF2": 10.2, "RPBE": 10.2}, "spread_in_decades": 0.5}, {"celsius": 400, "log10_per_second": {"r²SCAN+rVV10": 10.7, "HSE06-D3(BJ)": 10.2, "rev-vdW-DF2": 10.5, "RPBE": null}, "spread_in_decades": 0.5}]}]}, "notes": ["HSE06-D3(BJ)'s exact exchange is on VASP's coarser grid (PRECFOCK = Fast). "], "states": {"about": "All of these are r²SCAN+rVV10's, unless a key names another method. An atom's number is its place in the cell, and a bonded neighbour is any atom within about 1.3 times the sum of the covalent radii, which at a saddle can be a mere contact. Energies count from the surface before the step, with any arriving gas far away. An imaginary wavenumber is from DFT's curvature along a direction that the optimiser's model gave, so its size is roughly a lower limit. Stiff vibrations are the harmonic ones above 1300 cm⁻¹, of the atoms around the reacting bonds alone. A slab's gap and edges are those of the whole thin slab at its k-points, surface states and underside included, so they aren't the material's own. Where a molecule has no bound empty level, its LUMO is a state of its box. The dipole is the whole cell's, and is positive where its positive end is on top. Bader's charges are from VASP's smooth valence density, in basins that critic2 found, and in tests lay up to 0.23 e from those of our DFT code (about 6% of Si's, and 10% of H's). ", "in_order": [{"state": "the surface before the step", "is": "a minimum", "lengths_Å": {"O114–H116": 0.95}, "stiff_vibrations_per_cm": [3930], "bonded_neighbours_Å": {"O114": "H116 0.95, Y110 2.03", "H116": "O114 0.95"}, "bader_charges_e": {"O114": -1.39, "H116": 0.64}, "gap_eV": {"r²SCAN+rVV10": 5.63, "HSE06-D3(BJ)": 6.6}, "band_edges_from_the_vacuum_eV": {"r²SCAN+rVV10": {"highest_filled": -6.86, "lowest_empty": -1.23}, "HSE06-D3(BJ)": {"highest_filled": -7.75, "lowest_empty": -1.15}}, "dipole_e_Å": 0.36}, {"state": "the arriving gas", "is": "a molecule of TiCl₄", "lengths_Å": {"Ti117–Cl118": 2.17}, "bonded_neighbours_Å": {"Ti117": "Cl121 2.17, Cl120 2.17, Cl118 2.17, Cl119 2.17", "Cl118": "Ti117 2.17"}, "bader_charges_e": {"Ti117": 2.01, "Cl118": -0.5}, "homo_lumo_gap_eV": {"r²SCAN+rVV10": 4.08, "HSE06-D3(BJ)": 5.12}}, {"state": "the path's start", "is": "a minimum", "energy_eV": -2.04, "lengths_Å": {"H116–Cl118": 2.71, "Ti117–O114": 1.9, "O114–H116": 0.97, "Ti117–Cl118": 2.29}, "stiff_vibrations_per_cm": [3756], "bonded_neighbours_Å": {"H116": "O114 0.97", "Ti117": "O114 1.90, Cl121 2.18, Cl119 2.20, Cl118 2.29, Cl120 2.46", "Cl118": "Ti117 2.29"}, "bader_charges_e": {"O114": -1.28, "H116": 0.68, "Ti117": 2.11, "Cl118": -0.6, "sum over the atoms from the gas": -0.17}, "gap_eV": {"r²SCAN+rVV10": 3.1, "HSE06-D3(BJ)": 4.38}, "dipole_e_Å": -0.25, "other_bonds_since_the_reactants": "Y110–Cl120 formed"}, {"state": "the saddle", "is": "a saddle", "energy_eV": -1.19, "lengths_Å": {"H116–Cl118": 1.63, "Ti117–O114": 1.78, "O114–H116": 1.14, "Ti117–Cl118": 3.25}, "angles_deg": {"O114–H116–Cl118": 158, "Ti117–Cl118–H116": 42, "H116–O114–Ti117": 103, "Cl118–Ti117–O114": 57}, "stiff_vibrations_per_cm": [1413], "bonded_neighbours_Å": {"H116": "O114 1.14, Cl118 1.63", "Ti117": "O114 1.78, Cl121 2.18, Cl119 2.18, Cl120 2.27", "Cl118": "H116 1.63"}, "bader_charges_e": {"O114": -1.18, "H116": 0.6, "Ti117": 2.07, "Cl118": -0.67}, "gap_eV": {"r²SCAN+rVV10": 2.69, "HSE06-D3(BJ)": 3.74}, "dipole_e_Å": -0.06, "other_bonds_since_the_reactants": "Y110–Cl120 formed"}, {"state": "the path's end", "is": "a minimum", "energy_eV": -1.43, "lengths_Å": {"H116–Cl118": 1.32, "Ti117–O114": 1.7, "O114–H116": 1.71, "Ti117–Cl118": 4.06}, "stiff_vibrations_per_cm": [2346], "bonded_neighbours_Å": {"O114": "Ti117 1.70, Y110 2.34", "H116": "Cl118 1.32", "Ti117": "O114 1.70, Cl121 2.19, Cl119 2.21, Cl120 2.29", "Cl118": "H116 1.32"}, "bader_charges_e": {"O114": -1.07, "H116": 0.43, "Ti117": 2.05, "Cl118": -0.44}, "gap_eV": {"r²SCAN+rVV10": 3.74, "HSE06-D3(BJ)": 5.07}, "dipole_e_Å": -0.11, "other_bonds_since_the_reactants": "Y110–Cl120 formed"}, {"state": "the surface after the step", "is": "a minimum", "lengths_Å": {"Ti117–O114": 1.66}, "bonded_neighbours_Å": {"O114": "Ti117 1.66, Y110 2.32", "Ti117": "O114 1.66, Cl119 2.21, Cl121 2.24, Cl120 2.31"}, "bader_charges_e": {"O114": -1.0, "Ti117": 2.04}, "gap_eV": {"r²SCAN+rVV10": 3.79, "HSE06-D3(BJ)": 5.11}, "band_edges_from_the_vacuum_eV": {"r²SCAN+rVV10": {"highest_filled": -7.61, "lowest_empty": -3.82}, "HSE06-D3(BJ)": {"highest_filled": -8.44, "lowest_empty": -3.34}}, "dipole_e_Å": 0.04, "other_bonds_since_the_reactants": "Y110–Cl120 formed"}, {"state": "the leaving gas", "is": "a molecule of HCl", "lengths_Å": {"H116–Cl118": 1.28}, "stiff_vibrations_per_cm": [2976], "bonded_neighbours_Å": {"H116": "Cl118 1.28", "Cl118": "H116 1.28"}, "bader_charges_e": {"H116": 0.3, "Cl118": -0.3}, "homo_lumo_gap_eV": {"r²SCAN+rVV10": 7.79, "HSE06-D3(BJ)": 8.31}}]}, "structures": {"about": "Positions in Å of the reacting groups and the atoms that hold them, with the vacuum along +z. The slab is periodic in its plane, so two bonded atoms may be printed a cell apart. The minima and saddles are r²SCAN+rVV10's."}, "notes_on_the_results": {"doubts": ["On the prepared surface one OH had gained or lost an atom, which the equations don't show."]}, "run_times": ["search for the lowest product with the learned potential PET-MAD and D3(BJ), 4 runs (121 to 143 atoms): 456 to 957 s each on 16 vCPUs (AMD EPYC).", "first guesses at the step's saddles with the learned potential PET-MAD and D3(BJ), 4 runs (121 to 143 atoms): 355 to 660 s each on 16 vCPUs (AMD EPYC, Intel Xeon).", "relaxations with a learned potential, and not DFT, 5 runs (116 to 132 atoms): 39 to 54 s each on one shared H100.", "checks of the proposed structures with the learned potential PET-MAD and D3(BJ), 5 runs (121 to 143 atoms): 44 to 382 s each on 8 vCPUs (AMD EPYC, Intel Xeon).", "r²SCAN+rVV10 relaxation in VASP, with the learned potential PET-MAD choosing the steps (112 atoms): 765 s on 16 vCPUs (AMD EPYC).", "r²SCAN+rVV10 single point in VASP, after a rough start in RPBE, 26 runs (112 to 132 atoms): 283 to 1,368 s each on 32 vCPUs (AMD EPYC, Intel Xeon).", "r²SCAN+rVV10 relaxation of a molecule in VASP, with the learned potential PET-MAD choosing the steps, 6 runs (2 to 31 atoms): 58 to 1,856 s each on 8 vCPUs (AMD EPYC, Intel Xeon).", "r²SCAN+rVV10 single point of a molecule in VASP, after a rough start in RPBE, 4 runs (2 to 31 atoms): 78 to 793 s each on 8 vCPUs (AMD EPYC, Intel Xeon).", "r²SCAN+rVV10 relaxation in VASP, with the learned potential PET-MAD choosing the steps, 22 runs (116 to 132 atoms): 263 to 1,741 s each on 32 vCPUs (AMD EPYC, Intel Xeon).", "search for the step's paths with the learned potential PET-MAD and D3(BJ) (121 atoms): 6,387 s on 16 vCPUs (AMD EPYC).", "searches for saddles and their ends with a learned potential, and not DFT, 3 runs (121 atoms): 52 to 208 s each on one shared H100.", "turning groups about their bonds, with no energies: 3 s on 4 vCPUs (AMD EPYC).", "r²SCAN+rVV10 search for saddles and their ends in VASP, with the learned potential PET-MAD choosing the steps (121 atoms): 10,899 s on 32 vCPUs (Intel Xeon).", "rev-vdW-DF2 single point in VASP, after a rough start in RPBE, 6 runs (116 to 121 atoms): 289 to 932 s each on 16 vCPUs (AMD EPYC).", "RPBE single point in VASP, after a rough start in RPBE, 6 runs (116 to 121 atoms): 433 to 1,316 s each on 16 vCPUs (AMD EPYC, Intel Xeon).", "HSE06-D3(BJ) single point in VASP, after a rough start in RPBE, 6 runs (116 to 121 atoms): 459 to 3,343 s each on 32 vCPUs (AMD EPYC, Intel Xeon).", "rev-vdW-DF2 single point of a molecule in VASP, after a rough start in RPBE, 2 runs (2 to 5 atoms): 37 to 841 s each on 8 vCPUs (AMD EPYC).", "RPBE single point of a molecule in VASP, after a rough start in RPBE, 2 runs (2 to 5 atoms): 18 to 155 s each on 8 vCPUs (AMD EPYC).", "HSE06-D3(BJ) single point of a molecule in VASP, after a rough start in RPBE, 2 runs (2 to 5 atoms): 23 to 67 s each on 8 vCPUs (AMD EPYC).", "r²SCAN+rVV10 force constants by finite differences in VASP, 5 runs (116 to 121 atoms): 1,204 to 9,417 s each on 32 vCPUs (AMD EPYC, Intel Xeon).", "r²SCAN+rVV10 force constants by finite differences in VASP, 2 runs (2 to 5 atoms): 371 to 1,065 s each on 8 vCPUs (AMD EPYC, Intel Xeon)."]}